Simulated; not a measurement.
{"formula": "Y2RhPt3Si4", "space_group": "P-4m2", "property": "orbital make-up of the electronic states", "method": {"name": "r²SCAN, with Löwdin's projections of the states", "program": "our DFT code", "known_error": "In our tests on 61 crystals, our DFT code and VASP agreed within 0.05 eV on a centre and 1 point on a share nine times in ten, but another choice of orbitals often changes a share by 10 to 60% of itself, and typically moves a centre by 0.1 eV, or by 0.3 for an early metal's d and 0.7 for a metal's p."}, "notes": ["Our DFT code projects the states on free atoms' orbitals, made orthogonal by Löwdin's method, and our own script averages over energy, so counts and shares are approximate.", "A shell's centre is the mean energy of the middle 80% of its filled states, over all its element's atoms, and its marks are the means around their 10% and 90% points. Its count includes its share of the bonds, so a formally empty shell has one too.", "Energies are from the Fermi level, and states are counted down to −12 eV, or −17 for Y 4d and Si 3p. A shell may have gaps between its marks, so its centre is a mean and needn't be a level. Weight in a distant band can pull a mark far out, and the centre too.", "Densities of states are of both spins, and are converged to about 5%, except beside narrow peaks and in dips. Those at the Fermi level are averaged over about 0.1 eV, so beside a steep edge they take in its tail.", "The rest of the states lies in shells that aren't named, such as most elements' outer s, or in no orbital, as between the atoms. Most metals' empty p shells aren't projected on, so their neighbours' counts and shares take in part of that weight.", "The d shell of Y is wide enough to take in part of the neighbours' states, so its weight in the filled states and at the Fermi level can be too high.", "These states are calculated without spin–orbit coupling, which would split Pt 5d."], "structure": {"cell": {"a": 4.093, "c": 10.063}, "sites": [["Y", "2g", 0, 0.5, 0.2513], ["Rh", "1a", 0, 0, 0], ["Pt", "1b", 0.5, 0.5, 0], ["Pt", "2g", 0, 0.5, 0.6278], ["Si", "1c", 0.5, 0.5, 0.5], ["Si", "1d", 0, 0, 0.5], ["Si", "2g", 0, 0.5, 0.8661]], "relaxed_in": "r²SCAN", "starting_structure": "a calculated one from the Alexandria database"}, "values": {"filled_shells": {"Y 4d": {"electrons_per_atom": 2.1, "centre_eV": -2.98, "lower_mark_eV": -8.2, "upper_mark_eV": -0.4}, "Rh 4d": {"electrons_per_atom": 8.4, "centre_eV": -3.32, "lower_mark_eV": -5.8, "upper_mark_eV": -1.6}, "Pt 5d": {"electrons_per_atom": 8.9, "centre_eV": -4.86, "lower_mark_eV": -6.9, "upper_mark_eV": -2.6}, "Si 3p": {"electrons_per_atom": 2.9, "centre_eV": -4.36, "lower_mark_eV": -7.7, "upper_mark_eV": -1.0}}, "states_at_the_fermi_level_per_eV_per_atom": 0.43, "mean_states_per_eV_per_atom_in_ranges_from_the_fermi_level": {"−1.5 to 0 eV": 0.41, "−0.3 to 0 eV": 0.38, "0 to 0.3 eV": 0.47, "0 to 1.5 eV": 0.37}, "shares_at_the_fermi_level_percent": {"Y 4d": 30, "Si 3p": 28, "Pt 5d": 16, "Rh 4d": 15, "the rest": 11}, "states_at_the_fermi_level_per_eV_per_atom_of_its_element": {"Y 4d": 0.65, "Rh 4d": 0.64, "Pt 5d": 0.23, "Si 3p": 0.3}}, "ground_state": {"method": "r²SCAN", "program": "our DFT code", "energy_above_hull_meV_per_atom": 0, "magnetic_order": "none"}, "notes_on_the_results": {"notes": ["Within 1.5 eV of the Fermi level the density of states, per eV and atom and averaged over about 0.1 eV, is highest (0.55) at −1.10 eV. Within 1.5 eV of the Fermi level it is lowest (0.29) at +0.75 eV."]}, "run_times": {"this_property": ["Our DFT code, r²SCAN single point with density of states (10 atoms, 324 k-points, 1,792-point k-mesh for the density of states): 22 s on 16 vCPUs (AMD EPYC)."]}}